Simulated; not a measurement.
{"formula": "Ag2S2O7", "space_group": "P-1", "property": "band gap under pressure", "method": {"name": "r²SCAN, from cells of slightly less and more volume with the shape and atoms relaxed, at 0 K", "program": "dft", "known_error": "In our tests of r²SCAN on nine mostly stiff crystals without moments, the gap's dE/d ln V was on average 1.0 eV from the measured one and its dE/dP 7 meV per GPa, though a soft crystal's error per GPa can be many times that."}, "notes": ["The remaining notes are on the crystal's structure and ground state.", "A crystal with this formula and space group has been made, but this one began from another, predicted structure, and needn't have the same arrangement of atoms.", "r²SCAN puts Cu's and Ag's filled d levels too high, so such a compound's gap is typically 0.8 to 1.5 eV too narrow, and can close."], "caution": "Some of these results are doubtful; see the notes after them.", "values": {"gap_slope_with_pressure_meV_per_GPa": 27.6, "gap_slope_with_log_volume_eV": -1.06, "least_direct_gap_slope_with_log_volume_eV": -0.14, "hydrostatic_bulk_modulus_GPa": 38.3}, "structure": {"cell": {"a": 6.909, "b": 6.994, "c": 6.954, "alpha": 83.54, "beta": 61.82, "gamma": 84.84}, "sites": [["Ag", "2i", 0.1288, 0.1788, 0.2358], ["Ag", "2i", 0.2657, 0.3603, 0.6991], ["S", "2i", 0.2355, 0.6666, 0.2477], ["S", "2i", 0.3606, 0.8484, 0.8064], ["O", "2i", 0.1061, 0.5267, 0.222], ["O", "2i", 0.1028, 0.8354, 0.3484], ["O", "2i", 0.2119, 0.7239, 0.7922], ["O", "2i", 0.2635, 0.0359, 0.8821], ["O", "2i", 0.3766, 0.5826, 0.3388], ["O", "2i", 0.418, 0.7402, 0.0024], ["O", "2i", 0.4191, 0.1485, 0.3744]], "relaxed_in": "r²SCAN", "starting_structure": "a calculated one from the Alexandria database"}, "ground_state": {"method": "r²SCAN", "program": "dft", "energy_above_hull_meV_per_atom": 0, "band_gap_eV": 2.76, "magnetic_order": "none"}, "notes_on_the_results": {"notes": ["With 2% less and more volume (steps of 0.02 in ln V), and the shape and atoms relaxed, the pressure changes by +0.79 and −0.74 GPa, which is a bulk modulus of 38.3 GPa. Each 1% of volume changes a by 0.25%, b by 0.10% and c by 0.34%, and the angles too.", "The r²SCAN gap changes by +21 meV when squeezed and by −21 meV when stretched, so dE/d ln V is −1.06 eV and dE/dP is 27.6 meV per GPa.", "The least direct gap changes by +2 meV when squeezed and by −3 meV when stretched, so its dE/d ln V is −0.14 eV and its dE/dP is 3.6 meV per GPa.", "A slope of under 1 eV in the volume is within the method's error, so even its sign is unsure."]}, "run_times": {"this_property": ["r²SCAN relaxation in a fixed cell, 11 runs (22 atoms, 150 k-points): from 19 s (1 step) to 64 s (8 steps) on 16 vCPUs, summing to 8.7 min.", "r²SCAN single point with band energies, 3 runs (22 atoms): from 11 s (36 k-points, bands at 37 k-points) to 12 s (36 k-points, bands at 69 k-points) on 16 vCPUs (AMD EPYC), summing to 35 s.", "Together these used 2.5 vCPU-hours."]}}